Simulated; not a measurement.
{"formula": "GaP", "space_group": "F-43m", "property": "relaxed structure and ground state", "method": {"name": "RPBE", "program": "dft", "in_general": "The crystal is relaxed with density functional theory in a plane-wave PAW code, using RPBE, a GGA functional, with spin. DFT starts from a learned potential's guess (PET-MAD or PET-OMat) where that lies near the starting structure, and from the starting structure too where the guess goes far. A few collinear magnetic orders are tried wherever a moment survives, and the relaxation keeps the starting symmetry unless such an order lowers it. All this is at 0 K, for perfectly ordered crystals, without zero-point energy, spin–orbit coupling, a Hubbard U or long-range dispersion forces."}, "structure": {"cell": {"a": 5.555}, "sites": [["Ga", "4a", 0, 0, 0], ["P", "4c", 0.25, 0.25, 0.25]], "relaxed_in": "RPBE", "starting_structure": "a measured one from the Crystallography Open Database", "before_relaxation": {"space_group": "F-43m", "cell": {"a": 5.45}, "sites": [["Ga", "4a", 0, 0, 0], ["P", "4c", 0.25, 0.25, 0.25]]}}, "values": {"volume_Å3_per_atom": 21.43, "density_g_per_cm3": 3.9, "formation_energy_eV_per_atom": -0.426, "band_gap_eV": 1.49, "least_direct_gap_eV": 1.49, "magnetic_order": "none"}, "measured": ["Measured at an unlisted temperature: a = 5.450 Å (Wyckoff, Crystal Structures, volume 1, 1963; COD 9008846). The relaxed volume is 5.9% larger."], "notes_on_the_results": {"notes": ["Relaxed GaP: space group F-43m, 2 atoms in the primitive cell, 21.43 Å³ per atom, 3.90 g/cm³", "Neighbours: Ga has 4 P at 2.41 Å [GaP₄ tetrahedron]. P has 4 Ga at 2.41 Å. The shortest Ga–Ga distance is 3.93 Å.", "Formation energy: −0.426 eV per atom, from α-Ga (space group Cmce) and black P (space group Cmce; measured enthalpies start from red P or else from white P, which lies higher).", "Magnetism: no moments survive from a start with parallel spins.", "Band gap (RPBE): 1.49 eV, direct, at Γ."]}, "run_times": {"this_calculation": ["RPBE single point, 2 runs (2 atoms): 1 s (6×6×6 k-mesh, spin-polarised) and 1 s (1,024 k-points) on 4 vCPUs (Intel Xeon).", "RPBE relaxation (2 atoms, 6×6×6 k-mesh, 5 steps): 3 s on 4 vCPUs (Intel Xeon).", "RPBE single point with band energies, 2 runs (2 atoms, 6×6×6 k-mesh): 1 s (bands at 8 k-points) and 2 s (bands at 68 k-points) on 4 vCPUs (Intel Xeon).", "Together these used 32 vCPU-seconds."]}}